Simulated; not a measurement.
{"formula": "MgAu(SeO3)2", "space_group": "C2/m", "property": "a calculation that gave no result", "of": {"calculation": "magnetocrystalline anisotropy", "settings": {"functional": "r2SCAN", "self-consistent": false}}, "method": {"name": "magnetocrystalline anisotropy, for the crystal as relaxed in r²SCAN", "program": "dft"}, "notes": ["The remaining notes are on the crystal's structure and ground state.", "r²SCAN can choose the wrong magnetic order, or give one to a crystal that really has none."], "caution": "The crystal's structure or ground state is in some doubt; see the notes after the results.", "structure": {"cell": {"a": 8.398, "b": 5.426, "c": 6.55, "beta": 95.06}, "sites": [["Mg", "2a", 0, 0, 0], ["Au", "2c", 0, 0, 0.5], ["Se", "4i", 0.3512, 0, 0.2734], ["O", "4i", 0.2414, 0, 0.0545], ["O", "8j", 0.0164, 0.2557, 0.7536]], "relaxed_in": "r²SCAN", "starting_structure": "a calculated one from the Open Quantum Materials Database"}, "ground_state": {"method": "r²SCAN", "program": "dft", "energy_above_hull_meV_per_atom": 103, "magnetic_order": "antiferromagnetic"}, "notes_on_the_results": {"notes": ["The anisotropy is not settled, since second variation couldn't be solved, and self-consistent runs alone aren't made for an order of so low a symmetry. The finest k-mesh has 45 points, with a smearing of 0.05 eV.", "The remaining notes are on the crystal's structure and ground state.", "Without a U, the gap in r²SCAN of a compound with moments on an open d shell can be several times too narrow."]}, "run_times": {"this_calculation": ["r²SCAN single point with force-theorem magnetic anisotropy, stopped by an error (20 atoms, 45 k-points, spin-polarised): 39 s on 16 vCPUs (AMD EPYC).", "r²SCAN single point (20 atoms, 45 k-points, spin-polarised): 19 s on 16 vCPUs (AMD EPYC).", "pymatgen, Ewald sums of magnetic dipoles: 1 s on 4 vCPUs (AMD EPYC).", "Together these used 16 vCPU-minutes."]}}